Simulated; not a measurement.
{"series": "Substitutional N at the 90° Shockley partial (double period) in diamond-cubic elements", "what_changes": "the host", "about": "These values are gathered from the members' own records, and the series may have further members that aren't given here. A pair of members is compared in the methods that have both. The methods disagree on it if two put it in opposite orders, each by more than any stated margin, and it's otherwise too close to tell if one is within that margin. Signs are counted likewise. A percentage is null where the mean size is within the margin. Agreement between methods doesn't show that they're right.", "quantities": [{"quantity": "the binding energy at the best place found, with the Fermi level at mid-gap unless a note says otherwise, in eV (positive for attraction)", "methods_and_checks": ["Plane-wave PAW DFT, on periodic arrays of dislocations 1 to 4 nm apart. r²SCAN relaxed the structures, and the other methods are single points. This kind of calculation missed its small check against measurements. In Si, r²SCAN binds neutral O 44% and neutral B 90% more strongly than measured, and neutral Au 53% more weakly, though measurements average over sites. A weaker check of sites, mostly against images of nitride alloys, passed with 9 of 10: in eight cases in GaN, AlN and diamond (four from one experiment) r²SCAN puts the solute on the observed side of the core, as its size alone would, and in GaN it picks the dislocation that gathers more Al, but not the one that gathers more Mg. Binding energies in other hosts, and the charge levels, are unchecked."], "members": [{"member": "diamond", "note": "Its charge is 0 at the core and +1 in the perfect crystal.", "r²SCAN": 1.62, "HSE06": 1.44, "dielectric-dependent r²SCAN hybrid": 1.67}, {"member": "Si", "r²SCAN": 1.23, "HSE06": 1.27, "dielectric-dependent r²SCAN hybrid": 1.27}, {"member": "Ge", "note": "Its charge is −1 at the core and −1 in the perfect crystal. Its record lists doubts.", "r²SCAN": 1.28, "HSE06": 1.35, "dielectric-dependent r²SCAN hybrid": 1.32}], "agreement": {"margin": 0.03, "all methods": {"on_each_member's_sign": {"agree": 3, "disagree": 0}, "on_each_pair's_order": {"agree": 3, "disagree": 0}}, "HSE06 against r²SCAN": {"on_each_member's_sign": {"agree": 3, "disagree": 0}, "on_each_pair's_order": {"agree": 3, "disagree": 0}, "mean_difference": -0.0233, "mean_absolute_difference_as_percent_of_the_mean_size": 7.0, "mean_absolute_difference_in_changes_between_members_as_percent_of_their_mean_size": 64.1}, "dielectric-dependent r²SCAN hybrid against r²SCAN": {"on_each_member's_sign": {"agree": 3, "disagree": 0}, "on_each_pair's_order": {"agree": 3, "disagree": 0}, "mean_difference": 0.0433, "mean_absolute_difference_as_percent_of_the_mean_size": 3.1, "mean_absolute_difference_in_changes_between_members_as_percent_of_their_mean_size": 2.6}}}]}